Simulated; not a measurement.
{"conductor": "Ti (hcp)", "space_group": "P6_3/mmc (194)", "shape": "a free-standing (0001) film", "atoms_in_the_bare_cut's_repeat": "Ti4", "nominal_thickness_nm_at_r²SCAN's_lattice": 0.93, "series": ["The (0001) films of Ti (hcp)"], "about": "The ballistic conductance counts the channels that are open along the current, with the atoms at rest. It's the most that this perfect periodic structure could pass, with ideal contacts, and isn't a resistivity: a real line conducts far less once it's longer than a mean free path, and roughness can scatter its surface's states most.", "method": "Plane-wave PAW DFT in VASP, in r²SCAN, PBEsol and RPBE, at 450 eV, with the datasets Ti_pv, about 15 Å of vacuum and no dipole correction. The structure is r²SCAN's, and in PBEsol and RPBE it's scaled evenly to that method's own bulk volume, without being relaxed again. The self-consistent run, which gives the work function, has a Gaussian smearing of 0.06 eV, and k-points that span 60 Å or more. In its fixed potential we took the bands and their slopes at 990 k-points in r²SCAN, on a mesh that is 3 times as fine near the Fermi level. Our own script then continued each level linearly across its cell of that mesh, found the chemical potential at 300 K, and averaged the number of open channels over the electrons' energies. The bulk's values are calculated likewise, along the same direction. The nominal thickness is that of a layer that holds the conductor's atoms at the bulk's mean volume for an atom. The excess energy is at 0 K, over as much of the bulk crystal as its atoms make. 1 fΩ m² is 10⁻¹⁵ Ω m², and one quantum is 77.5 µS.", "structure_found_by": "It's a flat cut through the crystal. It keeps r²SCAN's bulk lattice along its plane, in the shortest repeat. PBEsol relaxed all its atoms, both as cut and from a shaken start with no symmetry. The shaken one ended no lower, to within 4 meV, so r²SCAN then relaxed the other. Longer repeats and other packings weren't searched, so it needn't be the lowest form, and a real film might reconstruct or break up. r²SCAN's relaxation has 0.1 eV of smearing, and k-points that span 40 Å or more. With those it also tried a start with parallel moments and one with mixed signs. The cell is 0.185 eV lower with moments, so it was relaxed again with them, and the other methods start from those. Each method's final run also started from larger moments, whose state is taken, with no further relaxation, if it's over 3 meV lower. Another magnetic order may be lower still.", "tests": "Our sums gave free electrons' exact conductance within 1% in one, two and three dimensions, but they can miscount at a node or a small gap, usually upwards, unless the mesh there is very fine. Several metals' bulk conductances are within about 1% of those that a second code, our DFT code, gave by another method, and CoSi's and CuAl2's within 3%. A finer mesh moved most tested bulks' by at most about 1%. In seven films, of Cu, Ru, Mo, NiAl, MoP, CoSi and NbAs, a cutoff of 600 eV, 5 Å more vacuum, denser k-points or a finer mesh for the bands moved r²SCAN's conductance by at most 1.1%, its excess energy by 0.4% and its work function by 0.03 eV (0.7%). ", "lab_check": "The conductance hasn't been checked against measurements. The work functions missed our check, on 24 clean faces of ten elements, in films of 1.5 nm or more, against Derry, Kern and Worth's recommended values (as arXiv:1902.07811 quotes them). On average r²SCAN's were 0.28 eV (5.9%) off, PBEsol's 0.20 eV (4.2%) and RPBE's 0.41 eV (8.7%), mostly too low, where our mark was 5%. Their changes between faces were 38 to 43% off, against a mark of 35%, though about 89% had the right sign.", "doubts": ["Some of these results are doubtful; see the notes after them."], "results": {"r²SCAN": {"ballistic_conductance_along": {"[11-20]": {"in_quanta_of_2e2_over_h_per_nm_of_width": 5.84, "per_area_of_the_cross_section_per_fOhm_m2": 0.488, "the_bulk's_per_fOhm_m2": 0.612, "over_the_bulk's": 0.797, "quanta_with_the_chemical_potential_shifted_by_eV": {"-0.2": 5.39, "-0.1": 4.94, "+0.1": 9.34, "+0.2": 12.2}, "percent_in_the_up_spin": 72, "conductivity_over_the_bulk's_if_all_states_had_one_lifetime": 0.668}, "[1-100]": {"in_quanta_of_2e2_over_h_per_nm_of_width": 5.77, "per_area_of_the_cross_section_per_fOhm_m2": 0.482, "the_bulk's_per_fOhm_m2": 0.595, "over_the_bulk's": 0.81, "quanta_with_the_chemical_potential_shifted_by_eV": {"-0.2": 5.32, "-0.1": 4.89, "+0.1": 9.16, "+0.2": 12.0}, "percent_in_the_up_spin": 72, "conductivity_over_the_bulk's_if_all_states_had_one_lifetime": 0.668}}, "density_of_states_at_the_chemical_potential_per_eV_and_atom_of_the_conductor": 0.825, "the_bulk's_density_of_states": 0.801, "work_function_eV": 3.97, "excess_energy_eV_per_atom": 0.461, "excess_energy_per_nominal_surface_J_m2": 1.98, "moments_in_the_atoms'_spheres_muB": {"least": -0.2, "most": 0.92, "sum": 1.44}}, "PBEsol": {"lengths_scaled_by": 0.9885, "ballistic_conductance_along": {"[11-20]": {"in_quanta_of_2e2_over_h_per_nm_of_width": 12.1, "per_area_of_the_cross_section_per_fOhm_m2": 1.02, "the_bulk's_per_fOhm_m2": 0.653, "over_the_bulk's": 1.56, "quanta_with_the_chemical_potential_shifted_by_eV": {"-0.2": 11.1, "-0.1": 11.8, "+0.1": 11.7, "+0.2": 12.0}, "percent_in_the_up_spin": 42, "conductivity_over_the_bulk's_if_all_states_had_one_lifetime": 1.25}, "[1-100]": {"in_quanta_of_2e2_over_h_per_nm_of_width": 11.8, "per_area_of_the_cross_section_per_fOhm_m2": 1.0, "the_bulk's_per_fOhm_m2": 0.63, "over_the_bulk's": 1.59, "quanta_with_the_chemical_potential_shifted_by_eV": {"-0.2": 10.8, "-0.1": 11.5, "+0.1": 11.6, "+0.2": 11.9}, "percent_in_the_up_spin": 42, "conductivity_over_the_bulk's_if_all_states_had_one_lifetime": 1.25}}, "density_of_states_at_the_chemical_potential_per_eV_and_atom_of_the_conductor": 1.76, "the_bulk's_density_of_states": 0.924, "work_function_eV": 4.41, "excess_energy_eV_per_atom": 0.493, "excess_energy_per_nominal_surface_J_m2": 2.17, "moments_in_the_atoms'_spheres_muB": {"least": -0.04, "most": 0.37, "sum": 0.66}}, "RPBE": {"lengths_scaled_by": 1.0106, "ballistic_conductance_along": {"[11-20]": {"in_quanta_of_2e2_over_h_per_nm_of_width": 9.53, "per_area_of_the_cross_section_per_fOhm_m2": 0.788, "the_bulk's_per_fOhm_m2": 0.62, "over_the_bulk's": 1.27, "quanta_with_the_chemical_potential_shifted_by_eV": {"-0.2": 6.66, "-0.1": 6.84, "+0.1": 11.4, "+0.2": 11.9}, "percent_in_the_up_spin": 49, "conductivity_over_the_bulk's_if_all_states_had_one_lifetime": 0.96}, "[1-100]": {"in_quanta_of_2e2_over_h_per_nm_of_width": 9.46, "per_area_of_the_cross_section_per_fOhm_m2": 0.782, "the_bulk's_per_fOhm_m2": 0.601, "over_the_bulk's": 1.3, "quanta_with_the_chemical_potential_shifted_by_eV": {"-0.2": 6.44, "-0.1": 6.73, "+0.1": 11.4, "+0.2": 11.8}, "percent_in_the_up_spin": 49, "conductivity_over_the_bulk's_if_all_states_had_one_lifetime": 0.96}}, "density_of_states_at_the_chemical_potential_per_eV_and_atom_of_the_conductor": 1.7, "the_bulk's_density_of_states": 0.956, "work_function_eV": 4.0, "excess_energy_eV_per_atom": 0.426, "excess_energy_per_nominal_surface_J_m2": 1.79, "moments_in_the_atoms'_spheres_muB": {"least": -0.11, "most": 0.67, "sum": 1.12}}}, "agreement_on_the_conductance_per_area": {"[11-20]": {"range_across_methods_as_percent_of_their_mean": 69, "it_is": "above the bulk's in some methods, and below it in others"}, "[1-100]": {"range_across_methods_as_percent_of_their_mean": 69, "it_is": "above the bulk's in some methods, and below it in others"}}, "inside_the_film": {"about": "In r²SCAN. The shares of the conductance along [11-20] weigh each state by its projections on the atoms' spheres, which favour d orbitals.", "layers": 4, "spacings_of_the_top_layers_in_the_bulk_and_here_A": [[2.319, 2.186], [2.319, 2.475], [2.319, 2.186]], "percent_of_the_conductance_by_layer_from_the_top": [["Ti", 23.8], ["Ti", 26.2], ["Ti", 26.2], ["Ti", 23.8]]}, "structure_in_r²SCAN": {"repeat_A": [[2.9357, 0.0, 0.0], [1.4679, 2.5424, 0.0]], "currents'_directions": {"[11-20]": [1.0, 0.0, 0.0], "[1-100]": [0.0, -1.0, 0.0]}, "atoms_A": [["Ti", 2.936, 1.695, 7.576], ["Ti", 1.468, 0.847, 9.763], ["Ti", 2.936, 1.695, 12.237], ["Ti", 1.468, 0.847, 14.424]], "their_moments_muB": [0.9, -0.2, -0.2, 0.9]}, "notes_on_the_results": {"doubts": ["The density hadn't fully settled in the relaxation's last step, so the structure and the moments that are listed with it are less sure.", "It has moments in r²SCAN, unlike the bulk in these runs. r²SCAN tends to overestimate a metal's moments, so they may be too large or spurious.", "The methods differ by over half on the largest moment, which is part of their spread.", "In r²SCAN the conductance changes by over half within 0.1 eV of the chemical potential, so a small error in the levels would move it much."]}, "run_times": ["r²SCAN relaxation of a bulk crystal, in VASP, 2 runs (2 atoms): 20 to 37 s each on 16 vCPUs (Intel Xeon).", "r²SCAN bands of a bulk crystal, in VASP (2 atoms): 178 s on 16 vCPUs (AMD EPYC).", "PBEsol relaxation of a bulk crystal, in VASP, 2 runs (2 atoms): 11 to 24 s each on 16 vCPUs (AMD EPYC, Intel Xeon).", "PBEsol bands of a bulk crystal, in VASP (2 atoms): 70 s on 16 vCPUs (AMD EPYC).", "RPBE relaxation of a bulk crystal, in VASP, 2 runs (2 atoms): 8 to 22 s each on 16 vCPUs (AMD EPYC, Intel Xeon).", "RPBE bands of a bulk crystal, in VASP (2 atoms): 111 s on 16 vCPUs (Intel Xeon).", "PBEsol relaxation of a film, in VASP, 2 runs (4 atoms): 43 to 94 s each on 16 vCPUs (AMD EPYC).", "r²SCAN relaxation of a film, in VASP, 2 runs (4 atoms): 103 to 405 s each on 16 vCPUs (AMD EPYC, Intel Xeon).", "r²SCAN single point of a film, in VASP, 3 runs (4 atoms): 145 to 251 s each on 16 vCPUs (AMD EPYC, Intel Xeon).", "r²SCAN bands of a film, in VASP (4 atoms): 1,828 s on 16 vCPUs (Intel Xeon).", "r²SCAN single point of a bulk crystal, in VASP (2 atoms): 41 s on 16 vCPUs (AMD EPYC).", "PBEsol bands of a film, in VASP (4 atoms): 535 s on 16 vCPUs (Intel Xeon).", "PBEsol single point of a film, in VASP (4 atoms): 80 s on 16 vCPUs (AMD EPYC).", "PBEsol single point of a bulk crystal, in VASP (2 atoms): 23 s on 16 vCPUs (AMD EPYC).", "RPBE bands of a film, in VASP (4 atoms): 1,026 s on 16 vCPUs (Intel Xeon).", "RPBE single point of a film, in VASP (4 atoms): 115 s on 16 vCPUs (AMD EPYC).", "RPBE single point of a bulk crystal, in VASP (2 atoms): 43 s on 16 vCPUs (Intel Xeon)."]}